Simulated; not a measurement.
{"formula": "YFeF6", "space_group": "Fm-3m", "property": "electronic permittivity and Born charges", "method": {"name": "HSE06 perturbation theory, with the ions held, on the structure from r²SCAN+U (U = 2.5 eV on Fe), in its magnetic order and averaged over that order's domains", "program": "dft", "known_error": "In our tests of HSE06 on 15 magnetic insulators, beside four in which it gave no value or didn't finish, the electronic permittivity was typically 6% from the measured one, and no crystal's mean error was much over 10%, except in two compounds of Eu, whose values were 20 and 51% too high."}, "notes": ["The indices and the reflectance, at normal incidence, hold well below the gap and above the vibrations, and the polarisability is by Clausius and Mossotti's relation.", "Tensors have x along a and y in the plane of a and b, and a Born tensor is that of the atom at its site's listed position, with a row for each direction of the field.", "The structure's stability wasn't tested in HSE06.", "The remaining notes are on the crystal's structure and ground state.", "In our tests on five chlorides and bromides, the gap in r²SCAN with a U was up to 1.5 eV too narrow. We have tested no fluoride, whose gap may be several eV too narrow.", "r²SCAN+U can choose the wrong magnetic order, or give one to a crystal that really has none."], "values": {"electronic_permittivity": 2.04, "refractive_index": 1.43, "principal_refractive_indices": [1.429, 1.429, 1.429], "birefringence": 0.0, "reflectance_below_the_gap": 0.031, "electronic_polarisability_Å3_per_formula_unit": 8.54, "electronic_permittivity_tensor": [[2.04, 0, 0], [0, 2.04, 0], [0, 0, 2.04]], "born_charges_e": [{"site": "Y", "mean": 3.91}, {"site": "Fe", "mean": 3.59}, {"site": "F", "mean": -1.25, "tensor": [[-2.44, 0, 0], [0, -0.66, 0], [0, 0, -0.66]]}]}, "structure": {"cell": {"a": 8.215}, "sites": [["Y", "4a", 0, 0, 0], ["Fe", "4b", 0.5, 0.5, 0.5], ["F", "24e", 0.2644, 0, 0]], "relaxed_in": "r²SCAN+U (U = 2.5 eV on Fe)", "starting_structure": "a calculated one from the Alexandria database"}, "ground_state": {"method": "r²SCAN+U", "program": "dft", "energy_above_hull_meV_per_atom": 59, "magnetic_order": "antiferromagnetic"}, "run_times": {"this_property": ["HSE06 single point (16 atoms, 16 k-points, spin-polarised): 26 s on 16 vCPUs (AMD EPYC).", "HSE06 DFPT permittivity and Born charges with their ground state (16 atoms, 16 k-points, further k-points of its own for the field's response, spin-polarised): 2.0 min on 32 vCPUs (AMD EPYC).", "Together these used 72 vCPU-minutes."]}}